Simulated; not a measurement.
{"material": "amorphous Al₅₆Si₄₄ oxynitride with 5% N", "nominal_atomic_percent": {"Al": 20.91, "N": 3.13, "O": 59.53, "Si": 16.43}, "how_its_cells_were_made": "The learned potential PET-MAD-S 1.6 cooled 6 melts of about 100 atoms (starting temperature 3900 to 4200 K) at 86 to 92 K/ps, with its pressure corrected to DFT's, to 45% of their starting temperature, and then to 300 K in a few ps. VASP, in r²SCAN+rVV10 without spin, then relaxed each glass's atoms and volume at 0 K. Springs kept the hot anions from pairing. So fast a quench leaves more disorder than a real glass has, and the composition may really crystallise or unmix.", "cell": "Number 2 of 6. One cell's values scatter about the glass's.", "atoms_in_the_cell": {"Al": 21, "N": 3, "O": 61, "Si": 17}, "structure": {"method": "A learned potential's quench, last relaxed in r²SCAN+rVV10 by our DFT code.", "cubic_cell_side_angstrom": 10.508, "positions_angstrom": {"Al": [[10.49, 0.84, 0.27], [4.35, 3.76, 1.07], [8.15, 10.38, 1.85], [10.23, 2.73, 8.67], [5.82, 2.23, 8.85], [0.39, 4.13, 5.85], [1.36, 3.88, 0.1], [6.67, 2.1, 1.06], [4.82, 6.52, 4.94], [3.33, 1.46, 10.3], [8.54, 6.08, 1.51], [2.39, 9.41, 10.1], [9.76, 3.02, 1.74], [2.98, 3.1, 4.77], [1.85, 5.09, 2.92], [6.5, 7.12, 7.49], [9.71, 7.1, 3.79], [5.98, 4.17, 6.14], [4.09, 8.08, 8.44], [6.15, 7.6, 2.66], [8.1, 9.43, 4.43]], "N": [[1.19, 8.24, 0.32], [1.27, 5.5, 6.75], [9.49, 9.87, 0.73]], "O": [[0.79, 6.43, 4.12], [9.22, 4.13, 8.68], [8.32, 1.7, 1.5], [0.91, 0.08, 6.87], [2.64, 9.27, 8.26], [9.2, 10.46, 3.45], [8.45, 5.83, 3.32], [9.52, 1.1, 8.96], [8.84, 0.56, 6.57], [1.7, 0.55, 10.25], [2.46, 6.25, 1.73], [2.58, 2.55, 6.37], [10.43, 2.65, 6.86], [5.83, 5.96, 6.31], [6.69, 10.08, 5.28], [3.72, 4.21, 2.75], [3.14, 1.71, 3.83], [3.14, 6.32, 4.83], [5.38, 8.08, 4.4], [6.9, 6.64, 1.16], [2.83, 3.03, 0.5], [9.72, 7.34, 1.95], [4.03, 10.22, 2.64], [10.45, 2.69, 0.02], [9.25, 7.37, 10.02], [8.21, 7.03, 7.53], [5.29, 8.53, 6.98], [3.5, 4.36, 8.05], [3.29, 6.81, 7.64], [1.53, 4.02, 4.4], [3.42, 7.77, 10.09], [4.8, 5.25, 0.25], [5.05, 2.22, 0.16], [0.71, 4.32, 1.73], [8.71, 4.51, 0.79], [3.87, 1.8, 8.59], [5.57, 5.91, 3.41], [9.29, 4.73, 5.51], [1.55, 10.12, 3.6], [6.89, 4.04, 4.56], [1.5, 3.1, 8.78], [5.15, 8.32, 1.44], [0.34, 1.46, 2.07], [4.61, 3.9, 4.96], [1.83, 5.6, 9.71], [7.18, 2.91, 9.99], [9.12, 8.17, 4.95], [4.0, 10.28, 0.06], [9.13, 3.31, 3.32], [0.13, 8.31, 8.02], [5.68, 7.34, 9.11], [7.09, 5.44, 9.42], [1.66, 8.21, 5.93], [6.04, 3.29, 7.52], [0.2, 1.47, 4.75], [8.28, 9.32, 8.52], [5.92, 3.4, 2.18], [6.33, 0.27, 1.37], [6.78, 0.82, 8.44], [7.43, 8.86, 2.84], [3.88, 10.07, 5.23]], "Si": [[2.88, 2.88, 7.88], [5.99, 6.22, 10.32], [4.94, 9.88, 1.37], [8.09, 4.23, 9.77], [8.46, 4.41, 4.2], [2.39, 5.57, 8.03], [5.3, 4.26, 3.44], [3.11, 0.14, 3.87], [5.31, 9.33, 5.49], [9.12, 7.94, 8.46], [1.33, 9.08, 7.25], [0.23, 0.58, 3.41], [10.34, 1.13, 6.27], [10.07, 8.33, 0.63], [8.27, 0.36, 8.14], [1.72, 6.64, 5.51], [2.23, 6.91, 0.31]]}}, "density": {"method": "The volume that VASP's r²SCAN+rVV10 gave after the learned potential's quench.", "known_error": "It was 4% from the measured density (root mean square) in 45 oxide glasses and dense films.", "g_per_cm3": 2.95}, "thermal_conductivity": {"method": "Calculated by the harmonic theory of Allen and Feldman, in r²SCAN+rVV10 without spin, by our plane-wave PAW DFT code. That relaxed the cell's atoms again at its volume, to 0.003 eV/Å, and found its force constants by perturbation theory, at 500 eV and Γ. They were interpolated to 4×4×4 wavevectors, with the long-ranged forces of the Born charges. A mode's diffusivity sums its couplings to the others by the heat flux, and we gave that sum's delta function a Gaussian's standard deviation of 1.5 meV, which is four spacings of the lower half of the modes. The modes have Bose–Einstein statistics, and the structure is frozen at every temperature. Anharmonicity, the long free paths of sound waves, any electrons' heat and a film's interfaces are left out.", "known_error": "It usually reads low, and it failed its check on films. For about 55 bulk oxide glasses at room temperature, it gave a median 0.8 of the measured value, and 0.65 to 1.1 for eight in ten. About a quarter of those were measured as diffusivities, which we multiplied by our own heat capacities. For 19 oxide and nitride films the median was 0.8 too, but that range was 0.5 to 1.6, and it predicted the changes between one laboratory's films no better than assuming none. In–Zn and In–Ga–Zn oxides read 0.45 to 0.75, and no oxide of Hf or Zr could be checked. Other temperatures are nearly unchecked, and the cold values can be much lower still, as Si₃N₄'s was at 100 K.", "cautions": ["Some of these results are doubtful; see the notes after them."], "at_300_k_w_per_m_k": 1.19, "along_x_y_and_z_at_300_k_w_per_m_k": [1.23, 1.18, 1.17], "by_temperature_w_per_m_k": {"100 K": 0.484, "150 K": 0.744, "200 K": 0.94, "250 K": 1.08, "300 K": 1.19, "400 K": 1.34, "500 K": 1.42, "600 K": 1.48}, "notes_on_the_results": {"cautions": ["In this cell, halving or doubling the Gaussian changes the value at 100 K by 10%."]}}, "dielectric_response": {"method": "Perturbation theory in r²SCAN+rVV10 by our DFT code, on a shifted 2×2×2 mesh, with the ions' part from the harmonic modes at Γ. One soft mode can dominate that part in a cell.", "known_error": "These weren't themselves checked against measurements. In 356 oxide cells both constants were a median 2% above those of a method in VASP, whose static constant erred by about 25% against measured oxides. That one was 1.6 to 1.8 times too high for five of nine films with much La or Zr, and only 0.4 to 0.6 of the four highest measured constants, those of Nb₂O₅, SrTa₂O₆, LaLuO₃ and a bismuth borate.", "electronic_dielectric_constant": 2.69, "static_dielectric_constant": 6.72, "mean_born_charges_e": {"Al": 2.83, "N": -2.03, "O": -1.77, "Si": 3.22}}, "run_times": ["r²SCAN+rVV10 relaxation, perturbation theory with a field and Allen–Feldman sums in our DFT code (102 atoms): 330 s on 16 vCPUs (AMD EPYC)."]}